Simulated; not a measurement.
{"material": "amorphous Nb₀.₆Ta₀.₄O₂.₅ on Si", "family": "amorphous insulators on silicon, germanium and other cubic channels", "design": {"channel": "Si", "host": "Nb", "guest": "Ta", "share": 0.4, "nitrogen": 0}, "what": "one periodic stack of amorphous Nb₀.₆Ta₀.₄O₂.₅ and Si(001), with two interfaces", "formula": "Nb18Ta12O91Si88", "method": "A stack is periodic, with two abrupt interfaces on Si(001), and has no native oxide, interlayer, hydrogen or fixed charge. The insulator has just enough extra anions to take the electrons of the faces' cut bonds. The insulator was melted and quenched between the faces by the learned potential PET-MAD, with every mass set to 25 u, under restraints that keep the channel whole, its back bonds free of anions, the anions apart and the film unpolarised. Then r²SCAN relaxed it for up to about eight steps at one k-point, with the channel's inner planes held, and lined up the two sides by the potentials at their atoms. The insulator's edges are medians over 6 cells of the glass alone, which PET-MAD quenched and r²SCAN relaxed. They are from PBE0 with 1/ε∞ of exact exchange, in one snapshot of PET-MAD's zero-point and 300 K vibrations. The channel's edges are HSE06's at r²SCAN's lattice, with the valence edge raised as spin–orbit coupling raises r²SCAN's. The code is our DFT code, but for the channel's lattice and spin–orbit shift and the glass's ε∞, which are VASP's.", "check_against_measurements": {"summary": "This method failed its check, against internal photoemission from one group on 12 channels and photoemission from seven groups on silicon. Between channels, a change in the insulator's conduction edge over the channel's valence edge was 0.68 eV off (root mean square), where 0.5 was allowed and predicting no change gives 0.70. A change of insulator was 0.69 eV off for electrons, against 0.64, and 0.87 for holes, against 0.92. Without silica, both were about twice as far off as predicting no change. Against internal photoemission, the conduction edges of insulators other than silica lay 0.5 eV too low on silicon, on average, and 0.5 eV too high on germanium. Barriers for holes were 0.7 eV too high on average, and Al₂O₃'s and HfO₂'s on silicon 0.9 to 2.3 eV too high. Nine of the alloy channels weren't compared, SiGe among them. The channel's gap, which the barrier for electrons subtracts, is unchecked, as are the density, the permittivity and the bonds.", "properties": {}}, "caveats": ["The potential feels no long-range field, and it sets where the ions near the interface end up, and so the interface's dipole. Melting eight pairs again in r²SCAN moved their mean barriers by up to 0.7 eV, and the standard errors leave that out.", "A stack has a gap if r²SCAN gives it over 0.3 eV at its one k-point. The others are averaged in, and the mean is unsound if they are the majority.", "By our own rule, a cell is partly crystallised if its cations' strongest Bragg peak is over half a perfect crystal's. Glassy ones have 0.15 to 0.4 of it, and some lie between.", "The hybrid's gaps of these glasses can miss those of real films by about 2 eV either way. Silica's is 9.9 eV against a measured 8.9 (Afanas'ev and Stesmans, 2000)."], "this_stack": {"electron_barrier_ev": 0.307, "hole_barrier_ev": 3.631, "r2scan_gap_at_one_k_point_ev": 0.409}, "mean_of_all_stacks": {"electron_barrier_ev": 0.249, "hole_barrier_ev": 3.689, "percent_with_a_gap": 60.0}, "partly_crystallised": false, "strongest_bragg_peak_of_the_cations": 0.291, "mean_atom_of_the_channel_faces": {"bonds_to_insulator_anions": 2.0, "bonds_to_insulator_cations": 0.0, "bonds_along_the_face": 0.0, "share_with_under_four_bonds": 0.0}, "largest_force_left_ev_angstrom": 0.061, "quench_ps": 14.1, "structure_from_learned_potential": {"lattice_angstrom": [[10.88, 0.0, 0.0], [0.0, 10.88, 0.0], [0.0, 0.0, 31.788]], "sites_fractional": [["Si", 0.9687, 0.984, 0.4265], ["Si", 0.2792, 0.2636, 0.4284], ["Si", 0.0261, 0.5429, 0.4348], ["Si", 0.2157, 0.7688, 0.4329], ["Si", 0.5351, 0.0469, 0.4231], ["Si", 0.7388, 0.2544, 0.4208], ["Si", 0.4621, 0.4907, 0.4312], ["Si", 0.7636, 0.7772, 0.4309], ["Si", 0.1268, 0.3834, 0.3917], ["Si", 0.3815, 0.1355, 0.3812], ["Si", 0.113, 0.8834, 0.3824], ["Si", 0.3625, 0.6429, 0.3905], ["Si", 0.6156, 0.3942, 0.3851], ["Si", 0.8759, 0.1327, 0.3829], ["Si", 0.6263, 0.8818, 0.3859], ["Si", 0.8764, 0.6333, 0.3885], ["Si", 0.0075, 0.2579, 0.3441], ["Si", 0.2514, 0.0029, 0.3426], ["Si", 0.9977, 0.7496, 0.3415], ["Si", 0.2498, 0.5055, 0.3452], ["Si", 0.5061, 0.2592, 0.3403], ["Si", 0.7519, 0.0023, 0.3416], ["Si", 0.4985, 0.7522, 0.3448], ["Si", 0.7532, 0.5074, 0.3438], ["Si", 0.125, 0.125, 0.2995], ["Si", 0.375, 0.375, 0.2995], ["Si", 0.125, 0.625, 0.2995], ["Si", 0.375, 0.875, 0.2995], ["Si", 0.625, 0.125, 0.2995], ["Si", 0.875, 0.375, 0.2995], ["Si", 0.625, 0.625, 0.2995], ["Si", 0.875, 0.875, 0.2995], ["Si", 0.0, 0.0, 0.2567], ["Si", 0.25, 0.25, 0.2567], ["Si", 0.0, 0.5, 0.2567], ["Si", 0.25, 0.75, 0.2567], ["Si", 0.5, 0.0, 0.2567], ["Si", 0.75, 0.25, 0.2567], ["Si", 0.5, 0.5, 0.2567], ["Si", 0.75, 0.75, 0.2567], ["Si", 0.125, 0.375, 0.2139], ["Si", 0.375, 0.125, 0.2139], ["Si", 0.125, 0.875, 0.2139], ["Si", 0.375, 0.625, 0.2139], ["Si", 0.625, 0.375, 0.2139], ["Si", 0.875, 0.125, 0.2139], ["Si", 0.625, 0.875, 0.2139], ["Si", 0.875, 0.625, 0.2139], ["Si", 0.0, 0.25, 0.1711], ["Si", 0.25, 0.0, 0.1711], ["Si", 0.0, 0.75, 0.1711], ["Si", 0.25, 0.5, 0.1711], ["Si", 0.5, 0.25, 0.1711], ["Si", 0.75, 0.0, 0.1711], ["Si", 0.5, 0.75, 0.1711], ["Si", 0.75, 0.5, 0.1711], ["Si", 0.125, 0.125, 0.1283], ["Si", 0.375, 0.375, 0.1283], ["Si", 0.125, 0.625, 0.1283], ["Si", 0.375, 0.875, 0.1283], ["Si", 0.625, 0.125, 0.1283], ["Si", 0.875, 0.375, 0.1283], ["Si", 0.625, 0.625, 0.1283], ["Si", 0.875, 0.875, 0.1283], ["Si", 0.0009, 0.9929, 0.086], ["Si", 0.2577, 0.2431, 0.087], ["Si", 0.9914, 0.5058, 0.0853], ["Si", 0.2518, 0.7509, 0.0852], ["Si", 0.4987, 0.9944, 0.0835], ["Si", 0.754, 0.2464, 0.086], ["Si", 0.5024, 0.4956, 0.0868], ["Si", 0.7507, 0.7489, 0.0818], ["Si", 0.1197, 0.3661, 0.0518], ["Si", 0.3718, 0.1169, 0.0398], ["Si", 0.1235, 0.8707, 0.0413], ["Si", 0.3768, 0.6185, 0.0451], ["Si", 0.6275, 0.371, 0.0442], ["Si", 0.8693, 0.1093, 0.0442], ["Si", 0.6122, 0.8622, 0.0381], ["Si", 0.8772, 0.6283, 0.0351], ["Si", 0.0187, 0.224, 0.01], ["Si", 0.217, 0.0169, 0.9975], ["Si", 0.0418, 0.7258, 0.9921], ["Si", 0.2266, 0.5039, 0.0114], ["Si", 0.5258, 0.2232, 0.0026], ["Si", 0.7228, 0.008, 0.9997], ["Si", 0.5041, 0.7093, 0.9936], ["Si", 0.7233, 0.513, 0.9988], ["O", 0.9055, 0.4823, 0.5633], ["O", 0.9174, 0.3077, 0.7929], ["O", 0.3503, 0.0411, 0.5392], ["Nb", 0.3768, 0.3794, 0.9261], ["O", 0.2265, 0.7844, 0.6018], ["O", 0.7563, 0.8949, 0.8697], ["O", 0.7397, 0.5165, 0.6357], ["Nb", 0.5739, 0.3268, 0.7398], ["O", 0.2339, 0.9564, 0.9514], ["Ta", 0.5094, 0.969, 0.5268], ["O", 0.9952, 0.4696, 0.6505], ["O", 0.052, 0.7639, 0.9427], ["Nb", 0.0571, 0.4254, 0.7818], ["Nb", 0.8333, 0.418, 0.5111], ["O", 0.7569, 0.4433, 0.955], ["O", 0.9944, 0.9953, 0.9106], ["O", 0.1532, 0.2821, 0.8101], ["Nb", 0.7886, 0.2615, 0.8251], ["O", 0.6333, 0.7844, 0.6521], ["Ta", 0.7819, 0.6014, 0.7478], ["O", 0.4698, 0.1051, 0.6473], ["O", 0.7161, 0.4415, 0.7379], ["O", 0.0433, 0.2146, 0.6209], ["Nb", 0.3614, 0.5746, 0.7735], ["O", 0.8634, 0.6582, 0.8845], ["Ta", 0.3665, 0.6774, 0.6098], ["O", 0.4978, 0.8075, 0.5078], ["O", 0.9565, 0.3016, 0.9733], ["O", 0.2429, 0.8747, 0.4688], ["O", 0.5245, 0.9186, 0.7169], ["O", 0.8989, 0.0722, 0.5655], ["O", 0.1783, 0.0397, 0.8624], ["O", 0.9156, 0.2173, 0.6907], ["Nb", 0.3563, 0.4343, 0.664], ["O", 0.0781, 0.3603, 0.7287], ["O", 0.8667, 0.8829, 0.4425], ["O", 0.312, 0.5008, 0.7123], ["O", 0.4651, 0.6062, 0.6566], ["O", 0.4337, 0.7225, 0.949], ["O", 0.1233, 0.1331, 0.99], ["O", 0.3734, 0.3739, 0.4436], ["O", 0.1057, 0.8067, 0.6877], ["O", 0.9921, 0.4913, 0.9248], ["O", 0.2331, 0.596, 0.8968], ["O", 0.7379, 0.9974, 0.6231], ["O", 0.2274, 0.3124, 0.6667], ["O", 0.1134, 0.9396, 0.5448], ["Nb", 0.7378, 0.1354, 0.5724], ["O", 0.2958, 0.2793, 0.8873], ["O", 0.6177, 0.6132, 0.9865], ["O", 0.3856, 0.7137, 0.7404], ["O", 0.9638, 0.4967, 0.4786], ["O", 0.8895, 0.7395, 0.623], ["Nb", 0.1527, 0.2116, 0.8615], ["O", 0.6598, 0.1637, 0.7074], ["O", 0.2402, 0.051, 0.6137], ["O", 0.0404, 0.0341, 0.4674], ["O", 0.6948, 0.716, 0.5628], ["O", 0.8574, 0.9652, 0.6942], ["O", 0.1251, 0.6528, 0.4473], ["O", 0.3741, 0.3034, 0.6016], ["Nb", 0.1514, 0.8985, 0.8992], ["Ta", 0.3941, 0.6793, 0.8891], ["O", 0.0162, 0.2635, 0.8881], ["O", 0.7, 0.7205, 0.4724], ["Ta", 0.0535, 0.3168, 0.6688], ["O", 0.2798, 0.0058, 0.6959], ["O", 0.8648, 0.7058, 0.708], ["O", 0.4986, 0.884, 0.587], ["O", 0.6974, 0.508, 0.516], ["Nb", 0.4384, 0.062, 0.7039], ["O", 0.0788, 0.7814, 0.8645], ["O", 0.6837, 0.9679, 0.5436], ["O", 0.0369, 0.9479, 0.6318], ["O", 0.7506, 0.2218, 0.6236], ["O", 0.4987, 0.5582, 0.475], ["O", 0.5061, 0.3634, 0.6854], ["O", 0.6421, 0.1471, 0.4344], ["O", 0.1338, 0.6086, 0.9953], ["O", 0.647, 0.2562, 0.7923], ["O", 0.5783, 0.7019, 0.8787], ["Nb", 0.3919, 0.1447, 0.5954], ["O", 0.5488, 0.1354, 0.5643], ["O", 0.8255, 0.1069, 0.8457], ["O", 0.747, 0.6766, 0.8008], ["O", 0.9379, 0.5425, 0.7655], ["O", 0.372, 0.8124, 0.6574], ["Ta", 0.0646, 0.074, 0.5822], ["O", 0.3946, 0.635, 0.8281], ["Nb", 0.8783, 0.5586, 0.6158], ["Ta", 0.6625, 0.85, 0.5991], ["O", 0.4941, 0.0208, 0.4711], ["O", 0.4452, 0.1882, 0.7429], ["O", 0.7706, 0.9561, 0.9547], ["O", 0.1398, 0.1663, 0.5395], ["O", 0.3129, 0.8297, 0.8839], ["O", 0.2743, 0.5376, 0.6194], ["Ta", 0.585, 0.6559, 0.5158], ["O", 0.7866, 0.3752, 0.8692], ["O", 0.8025, 0.1866, 0.9238], ["O", 0.278, 0.4311, 0.9695], ["O", 0.0409, 0.5107, 0.8415], ["O", 0.6235, 0.6658, 0.7287], ["Ta", 0.0541, 0.6106, 0.8867], ["O", 0.4615, 0.5009, 0.9025], ["O", 0.4775, 0.4406, 0.77], ["O", 0.8023, 0.3242, 0.4598], ["O", 0.2009, 0.5306, 0.7831], ["O", 0.7767, 0.2686, 0.5388], ["O", 0.4597, 0.6335, 0.5622], ["Nb", 0.9398, 0.8286, 0.6721], ["Ta", 0.1884, 0.0285, 0.5003], ["Nb", 0.7347, 0.7295, 0.8584], ["O", 0.2512, 0.1651, 0.465], ["Nb", 0.7844, 0.1202, 0.6728], ["O", 0.6237, 0.1174, 0.9899], ["Ta", 0.8773, 0.3565, 0.9237], ["Nb", 0.5099, 0.7472, 0.6963], ["O", 0.4841, 0.28, 0.9564], ["Ta", 0.8333, 0.0288, 0.903], ["Nb", 0.211, 0.8984, 0.6481]]}, "structure_after_r2scan": {"lattice_angstrom": [[10.88, 0.0, 0.0], [0.0, 10.88, 0.0], [0.0, 0.0, 31.788]], "sites_fractional": [["Si", 0.9718, 0.9816, 0.4251], ["Si", 0.2824, 0.259, 0.4285], ["Si", 0.0302, 0.5382, 0.4327], ["Si", 0.2182, 0.7622, 0.431], ["Si", 0.5385, 0.0412, 0.4237], ["Si", 0.7393, 0.2472, 0.4183], ["Si", 0.4639, 0.4848, 0.4295], ["Si", 0.7701, 0.7747, 0.4304], ["Si", 0.1289, 0.3783, 0.392], ["Si", 0.3837, 0.1303, 0.3821], ["Si", 0.1153, 0.8807, 0.382], ["Si", 0.365, 0.639, 0.3901], ["Si", 0.6171, 0.3909, 0.3848], ["Si", 0.8779, 0.1287, 0.3817], ["Si", 0.6279, 0.877, 0.3866], ["Si", 0.879, 0.6301, 0.3883], ["Si", 0.0077, 0.2568, 0.3435], ["Si", 0.2518, 0.0023, 0.3422], ["Si", 0.9977, 0.7488, 0.3411], ["Si", 0.2496, 0.5031, 0.3449], ["Si", 0.5051, 0.2568, 0.3403], ["Si", 0.7508, 0.9996, 0.3414], ["Si", 0.499, 0.7508, 0.3445], ["Si", 0.7533, 0.5063, 0.3434], ["Si", 0.125, 0.125, 0.2995], ["Si", 0.375, 0.375, 0.2995], ["Si", 0.125, 0.625, 0.2995], ["Si", 0.375, 0.875, 0.2995], ["Si", 0.625, 0.125, 0.2995], ["Si", 0.875, 0.375, 0.2995], ["Si", 0.625, 0.625, 0.2995], ["Si", 0.875, 0.875, 0.2995], ["Si", 0.0, 0.0, 0.2567], ["Si", 0.25, 0.25, 0.2567], ["Si", 0.0, 0.5, 0.2567], ["Si", 0.25, 0.75, 0.2567], ["Si", 0.5, 0.0, 0.2567], ["Si", 0.75, 0.25, 0.2567], ["Si", 0.5, 0.5, 0.2567], ["Si", 0.75, 0.75, 0.2567], ["Si", 0.125, 0.375, 0.2139], ["Si", 0.375, 0.125, 0.2139], ["Si", 0.125, 0.875, 0.2139], ["Si", 0.375, 0.625, 0.2139], ["Si", 0.625, 0.375, 0.2139], ["Si", 0.875, 0.125, 0.2139], ["Si", 0.625, 0.875, 0.2139], ["Si", 0.875, 0.625, 0.2139], ["Si", 0.0, 0.25, 0.1711], ["Si", 0.25, 0.0, 0.1711], ["Si", 0.0, 0.75, 0.1711], ["Si", 0.25, 0.5, 0.1711], ["Si", 0.5, 0.25, 0.1711], ["Si", 0.75, 0.0, 0.1711], ["Si", 0.5, 0.75, 0.1711], ["Si", 0.75, 0.5, 0.1711], ["Si", 0.125, 0.125, 0.1283], ["Si", 0.375, 0.375, 0.1283], ["Si", 0.125, 0.625, 0.1283], ["Si", 0.375, 0.875, 0.1283], ["Si", 0.625, 0.125, 0.1283], ["Si", 0.875, 0.375, 0.1283], ["Si", 0.625, 0.625, 0.1283], ["Si", 0.875, 0.875, 0.1283], ["Si", 0.0003, 0.9938, 0.0857], ["Si", 0.2572, 0.2437, 0.0868], ["Si", 0.9924, 0.5058, 0.0853], ["Si", 0.2523, 0.7503, 0.0854], ["Si", 0.4992, 0.9947, 0.0834], ["Si", 0.7537, 0.2467, 0.0859], ["Si", 0.5027, 0.4956, 0.0867], ["Si", 0.7509, 0.7486, 0.0818], ["Si", 0.1201, 0.3669, 0.051], ["Si", 0.3734, 0.1188, 0.0394], ["Si", 0.1249, 0.871, 0.0416], ["Si", 0.3771, 0.6186, 0.0448], ["Si", 0.6281, 0.3718, 0.0437], ["Si", 0.8698, 0.1116, 0.0434], ["Si", 0.6134, 0.8625, 0.0376], ["Si", 0.8787, 0.6293, 0.0347], ["Si", 0.0207, 0.2242, 0.0093], ["Si", 0.219, 0.0167, 0.9985], ["Si", 0.0437, 0.7281, 0.9923], ["Si", 0.2264, 0.5058, 0.011], ["Si", 0.5277, 0.2239, 0.0023], ["Si", 0.7237, 0.0096, 0.9997], ["Si", 0.5067, 0.7081, 0.9942], ["Si", 0.7252, 0.514, 0.9992], ["O", 0.8963, 0.4733, 0.5614], ["O", 0.9218, 0.3106, 0.7912], ["O", 0.3549, 0.0154, 0.5396], ["Nb", 0.3782, 0.3798, 0.926], ["O", 0.2431, 0.7949, 0.6012], ["O", 0.7577, 0.897, 0.8684], ["O", 0.7265, 0.5114, 0.631], ["Nb", 0.5787, 0.3383, 0.7365], ["O", 0.2353, 0.9574, 0.9516], ["Ta", 0.5161, 0.9518, 0.5272], ["O", 0.9806, 0.4855, 0.6435], ["O", 0.0559, 0.7691, 0.9426], ["Nb", 0.0633, 0.4238, 0.7784], ["Nb", 0.8408, 0.4051, 0.5072], ["O", 0.7634, 0.4443, 0.9553], ["O", 0.994, 0.9974, 0.9091], ["O", 0.1558, 0.281, 0.8067], ["Nb", 0.7904, 0.2667, 0.8233], ["O", 0.6434, 0.7954, 0.6536], ["Ta", 0.7897, 0.6095, 0.7465], ["O", 0.4645, 0.1146, 0.6448], ["O", 0.7184, 0.4514, 0.7337], ["O", 0.0397, 0.2208, 0.6189], ["Nb", 0.3657, 0.5846, 0.7727], ["O", 0.8661, 0.6607, 0.8837], ["Ta", 0.3924, 0.6948, 0.6072], ["O", 0.5067, 0.7946, 0.5056], ["O", 0.9663, 0.2999, 0.9702], ["O", 0.2462, 0.8671, 0.4683], ["O", 0.5318, 0.9327, 0.7171], ["O", 0.9051, 0.0758, 0.5633], ["O", 0.1789, 0.0414, 0.8627], ["O", 0.9102, 0.2365, 0.6871], ["Nb", 0.3583, 0.4543, 0.6609], ["O", 0.0783, 0.3689, 0.7236], ["O", 0.8705, 0.8821, 0.4428], ["O", 0.312, 0.5195, 0.7085], ["O", 0.4765, 0.622, 0.6555], ["O", 0.4361, 0.7218, 0.9488], ["O", 0.1243, 0.1314, 0.99], ["O", 0.3757, 0.3699, 0.4441], ["O", 0.1072, 0.8079, 0.6853], ["O", 0.9963, 0.4921, 0.922], ["O", 0.2347, 0.5997, 0.8951], ["O", 0.7498, 0.9965, 0.6228], ["O", 0.2218, 0.3418, 0.6587], ["O", 0.1093, 0.9401, 0.5438], ["Nb", 0.7401, 0.1281, 0.5708], ["O", 0.2912, 0.283, 0.8871], ["O", 0.6196, 0.6124, 0.9848], ["O", 0.3908, 0.7243, 0.7396], ["O", 0.9678, 0.4907, 0.4769], ["O", 0.8717, 0.7582, 0.6219], ["Nb", 0.1546, 0.2122, 0.8592], ["O", 0.6594, 0.1751, 0.7047], ["O", 0.2406, 0.0532, 0.6143], ["O", 0.0463, 0.0323, 0.4662], ["O", 0.7201, 0.6914, 0.5655], ["O", 0.8685, 0.9792, 0.6943], ["O", 0.1274, 0.6483, 0.4467], ["O", 0.3724, 0.3, 0.5918], ["Nb", 0.1517, 0.8994, 0.9005], ["Ta", 0.3972, 0.6821, 0.8897], ["O", 0.016, 0.2642, 0.8842], ["O", 0.7115, 0.7166, 0.4731], ["Ta", 0.0475, 0.338, 0.6627], ["O", 0.2826, 0.0118, 0.6957], ["O", 0.8679, 0.7175, 0.7071], ["O", 0.5175, 0.852, 0.5864], ["O", 0.7039, 0.4951, 0.5099], ["Nb", 0.4408, 0.0729, 0.7017], ["O", 0.0812, 0.7832, 0.864], ["O", 0.6937, 0.9513, 0.5454], ["O", 0.0408, 0.9506, 0.6303], ["O", 0.7472, 0.2214, 0.6208], ["O", 0.5037, 0.554, 0.4733], ["O", 0.5052, 0.3755, 0.6829], ["O", 0.6433, 0.1435, 0.4349], ["O", 0.135, 0.6095, 0.993], ["O", 0.65, 0.2691, 0.7893], ["O", 0.5797, 0.7048, 0.877], ["Nb", 0.3891, 0.1427, 0.5906], ["O", 0.5516, 0.1188, 0.5633], ["O", 0.8171, 0.1124, 0.8449], ["O", 0.7569, 0.6818, 0.7999], ["O", 0.9425, 0.5431, 0.7625], ["O", 0.3836, 0.8273, 0.6571], ["Ta", 0.07, 0.0763, 0.5816], ["O", 0.3962, 0.6405, 0.8269], ["Nb", 0.8532, 0.5703, 0.6075], ["Ta", 0.6915, 0.8387, 0.599], ["O", 0.503, 0.0128, 0.4728], ["O", 0.4454, 0.1997, 0.7396], ["O", 0.7715, 0.9585, 0.954], ["O", 0.1614, 0.1618, 0.5413], ["O", 0.3141, 0.8311, 0.8839], ["O", 0.293, 0.5556, 0.6148], ["Ta", 0.5959, 0.6422, 0.5135], ["O", 0.7876, 0.3762, 0.868], ["O", 0.8038, 0.1897, 0.923], ["O", 0.2801, 0.4341, 0.9689], ["O", 0.0454, 0.5146, 0.838], ["O", 0.6282, 0.6755, 0.7295], ["Ta", 0.0577, 0.6115, 0.884], ["O", 0.4604, 0.5021, 0.9014], ["O", 0.4803, 0.4517, 0.7665], ["O", 0.8109, 0.3133, 0.4568], ["O", 0.2074, 0.5284, 0.7803], ["O", 0.772, 0.2571, 0.5353], ["O", 0.4799, 0.6242, 0.5608], ["Nb", 0.9413, 0.8409, 0.6707], ["Ta", 0.1929, 0.0191, 0.4985], ["Nb", 0.7377, 0.7322, 0.8576], ["O", 0.2578, 0.1595, 0.4659], ["Nb", 0.7875, 0.1304, 0.6712], ["O", 0.6252, 0.1185, 0.9886], ["Ta", 0.8806, 0.358, 0.923], ["Nb", 0.5195, 0.763, 0.6972], ["O", 0.4867, 0.2807, 0.9557], ["Ta", 0.8324, 0.0314, 0.9026], ["Nb", 0.2185, 0.9004, 0.6486]]}, "definitions": "The barrier for holes is the channel's valence edge less the insulator's, and that for electrons is the insulator's conduction edge less the channel's. By our own rule, the glass's valence edge passes over one filled level for every 20 anions, which in oxides usually puts it 0.2 to 0.7 eV under the highest, and with nitrogen can put it further. Its conduction edge passes over up to as many empty levels that are spread over fewer than ten atoms.", "run_times": ["r²SCAN and HSE06 on the channel's crystal in our DFT code (8 atoms): 26 s on 16 vCPUs (Intel Xeon).", "melt, quench and vibrations of the glass with PET-MAD, 6 runs (98 atoms): 1,903 to 2,252 s each on 4 vCPUs (AMD EPYC).", "r²SCAN relaxation of the glass in our DFT code, 6 runs (98 atoms): 242 to 1,054 s each on 16 vCPUs (AMD EPYC, Intel Xeon).", "levels of the glass in our DFT code, once with HSE06 and twice with dielectric-dependent PBE0, 6 runs (98 atoms): 221 to 472 s each on 16 vCPUs (AMD EPYC, Intel Xeon).", "melt and quench of the insulator on the channel with PET-MAD, 10 runs (209 atoms): 807 to 1,215 s each on 16 vCPUs (AMD EPYC).", "r²SCAN relaxation of the stack in our DFT code, 10 runs (209 atoms): 118 to 696 s each on 16 vCPUs (AMD EPYC, Intel Xeon)."]}